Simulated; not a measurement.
{"formula": "Ag3SeS", "space_group": "C2/m", "property": "relaxed structure and formation energy", "method": {"name": "r²SCAN", "program": "dft", "known_error": "On compounds other than oxides and halides in our tests, it missed measured formation enthalpies by 0.06 eV per atom and volumes by 1.6% on average. Its competing phases and elements may have used any of our builds. Put on one zero, their energies agreed within 0.13 meV per atom in nine of ten, but about one magnetic run in fifty ended in another state."}, "notes": ["The hull is built from a list of measured and predicted phases of these elements, in the same method. Most of those were relaxed by a learned potential and then loosely by DFT, which in a few left the potential's cell as it was.", "In our tests the cohesive energies of 22 transition metals missed by 0.4 eV per atom on average, and a compound carries its elements' errors in proportion.", "The states at the Fermi level are averaged over about 0.1 eV.", "A label such as Ag1 counts that element's sites, in the structure's order.", "The formation energy is relative to fcc Ag, trigonal Se and orthorhombic S₈.", "Our list of phases has no other structure of this formula, so none was compared."], "values": {"formation_energy_eV_per_atom": -0.03, "energy_above_hull_meV_per_atom": 90, "cohesive_energy_eV_per_atom": 2.85, "band_gap_eV": 0.0, "states_at_fermi_level_per_eV_per_atom": 0.33, "unenhanced_sommerfeld_coefficient_mJ_per_K2_per_mol_of_atoms": 0.79, "density_g_per_cm3": 6.63, "volume_Å3_per_atom": 21.76, "magnetic_order": "none", "dimensions_of_bonding": 3, "is_polar": false, "nearest_neighbours_Å": {"Ag–S": 2.42, "Ag–Se": 2.59}, "neighbours": {"Ag1": "2 S at 2.53 Å, 1 Se at 2.66 Å and 3 Ag (1 at 2.92 and 2 at 2.95 Å)", "Ag2": "2 S at 2.56 Å, 3 Se (1 at 2.59 and 2 at 3.23 Å) and 1 Ag at 2.92 Å", "Ag3": "1 S at 2.42 Å, 3 Se (2 at 2.59 and 1 at 3.47 Å) and 2 Ag at 2.95 Å [AgSSe₃, with angles of 76, 88, 101 and 136°]", "Se": "7 Ag (4 at 2.59 to 2.66 and 3 at 3.23 to 3.47 Å)", "S": "5 Ag (1 at 2.42, 2 at 2.53 and 2 at 2.56 Å)"}, "lowest_mixture_of_other_formulas": [{"formula": "Ag2Se", "space_group": "P2_12_12_1", "share_of_atoms": 0.6, "formation_energy_eV_per_atom": -0.132, "structure_is_from": "the Materials Project"}, {"formula": "AgS2", "space_group": "Pa-3", "share_of_atoms": 0.2, "formation_energy_eV_per_atom": -0.08, "structure_is_by_analogy": true}, {"formula": "Ag2S", "space_group": "Cmcm", "share_of_atoms": 0.2, "formation_energy_eV_per_atom": -0.125, "structure_is_from": "the Materials Project"}], "energy_above_that_mixture_meV_per_atom": 90}, "structure": {"cell": {"a": 16.291, "b": 3.611, "c": 7.412, "beta": 93.54}, "sites": [["Ag", "4i", 0.0407, 0, 0.2433], ["Ag", "4i", 0.1413, 0, 0.583], ["Ag", "4i", 0.3532, 0, 0.9553], ["Se", "4i", 0.204, 0, 0.2702], ["S", "4i", 0.4321, 0, 0.2432]], "relaxed_in": "r²SCAN", "before_relaxation": {"source": "a calculated one from the Alexandria database", "space_group": "C2/m", "cell": {"a": 16.357, "b": 3.711, "c": 7.662, "beta": 98.93}, "sites": [["Ag", "4i", 0.0321, 0, 0.2622], ["Ag", "4i", 0.143, 0, 0.6103], ["Ag", "4i", 0.36, 0, 0.9168], ["Se", "4i", 0.1965, 0, 0.3066], ["S", "4i", 0.4231, 0, 0.2245]]}}, "notes_on_the_results": {"notes": ["DFT reaches this structure both by itself and after a learned potential has taken the relaxation's first steps. No distortion of lower symmetry was looked for, except any that an order of spins or orbitals brings, so the crystal may be unstable against one.", "Through its 1 Se and 2 S, Ag1 shares an edge with 1 Ag, and corners with 12 Ag (Ag–Se/S–Ag 68 to 149°). Through its 3 Se and 2 S, Ag2 shares edges with 8 Ag, and corners with 10 Ag (Ag–Se/S–Ag 68 to 159°). Through its 3 Se and 1 S, Ag3 shares edges with 5 Ag, and corners with 12 Ag (Ag–Se/S–Ag 68 to 159°).", "The strongest bonds, judged by their lengths, form layers, but the longer bonds between those, of which the shortest is Ag–Se at 3.23 Å, add up to enough for the network to count as three-dimensional. They wouldn't if all were about 0.1 Å longer, so calling it three-dimensional says little about how firmly the layers hold.", "No lower state came from starting with parallel spins."]}, "run_times": {"relaxation_and_ground_state": ["The learned potential PET-MAD, first guess at the structure, which DFT may not use (10 atoms): 10 s on 4 vCPUs (Intel Xeon).", "r²SCAN single point, 3 runs (10 atoms): from 20 s (150 k-points, light settings) to 30 s (60 k-points, spin-polarised) on 4 vCPUs (Intel Xeon), summing to 74 s.", "r²SCAN single point, 2 runs (10 atoms, 150 k-points, spin-polarised, light settings): 11 to 12 s each on 16 vCPUs (Intel Xeon).", "r²SCAN relaxation, 5 runs (10 atoms): from 10 s (80 k-points, 7 steps) to 41 s (450 k-points, 5 steps) on 16 vCPUs (Intel Xeon), summing to 2.0 min.", "r²SCAN single point with band energies (10 atoms, 240 k-points, bands at 264 k-points): 22 s on 16 vCPUs (Intel Xeon).", "Together these used 49 vCPU-minutes."]}}